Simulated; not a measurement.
{"formula": "WNi12Ge3", "space_group": "P4/mmm", "property": "orbital make-up of the electronic states", "method": {"name": "r²SCAN, with Löwdin's projections of the states", "program": "our DFT code", "known_error": "In our tests on 61 crystals, our DFT code and VASP agreed within 0.05 eV on a centre and 1 point on a share nine times in ten, but another choice of orbitals often changes a share by 10 to 60% of itself, and typically moves a centre by 0.1 eV, or by 0.3 for an early metal's d and 0.7 for a metal's p."}, "notes": ["Our DFT code projects the states on free atoms' orbitals, made orthogonal by Löwdin's method, and our own script averages over energy, so counts and shares are approximate.", "A shell's centre is the mean energy of the middle 80% of its filled states, over all its element's atoms, and its marks are the means around their 10% and 90% points. Its count includes its share of the bonds, so a formally empty shell has one too.", "Energies are from the Fermi level, and states are counted down to −12 eV, or −17 for W 5d, Ge 4s and Ge 4p. A shell may have gaps between its marks, so its centre is a mean and needn't be a level. Weight in a distant band can pull a mark far out, and the centre too.", "Densities of states are of both spins, and are converged to about 5%, except beside narrow peaks and in dips. Those at the Fermi level are averaged over about 0.1 eV, so beside a steep edge they take in its tail.", "The rest of the states lies in shells that aren't named, such as most elements' outer s, or in no orbital, as between the atoms. Most metals' empty p shells aren't projected on, so their neighbours' counts and shares take in part of that weight.", "These states are calculated without spin–orbit coupling, which would split W 5d."], "structure": {"cell": {"a": 3.552, "c": 14.202}, "sites": [["W", "1a", 0, 0, 0], ["Ni", "1c", 0.5, 0.5, 0], ["Ni", "1d", 0.5, 0.5, 0.5], ["Ni", "2h", 0.5, 0.5, 0.2505], ["Ni", "4i", 0, 0.5, 0.1257], ["Ni", "4i", 0, 0.5, 0.3759], ["Ge", "1b", 0, 0, 0.5], ["Ge", "2g", 0, 0, 0.2562]], "relaxed_in": "r²SCAN", "starting_structure": "a calculated one from the Alexandria database"}, "values": {"filled_shells": {"W 5d": {"electrons_per_atom": 5.0, "centre_eV": -4.24, "lower_mark_eV": -6.1, "upper_mark_eV": -1.5}, "Ni 3d": {"electrons_per_atom": 8.9, "centre_eV": -2.39, "lower_mark_eV": -4.4, "upper_mark_eV": -0.9}, "Ge 4s": {"electrons_per_atom": 1.5, "centre_eV": -10.12, "lower_mark_eV": -12.0, "upper_mark_eV": -4.1}, "Ge 4p": {"electrons_per_atom": 3.1, "centre_eV": -5.15, "lower_mark_eV": -7.6, "upper_mark_eV": -2.3}}, "states_at_the_fermi_level_per_eV_per_atom": 0.58, "mean_states_per_eV_per_atom_in_ranges_from_the_fermi_level": {"−1.5 to 0 eV": 1.29, "−0.3 to 0 eV": 0.36, "0 to 0.3 eV": 0.89, "0 to 1.5 eV": 0.62}, "shares_at_the_fermi_level_percent": {"Ni 3d": 66, "W 5d": 19, "Ge 4p": 10, "the rest": 5}, "states_at_the_fermi_level_per_eV_per_atom_of_its_element": {"W 5d": 1.74, "Ni 3d": 0.51, "Ge 4s": 0.01, "Ge 4p": 0.3}}, "ground_state": {"method": "r²SCAN", "program": "our DFT code", "energy_above_hull_meV_per_atom": 26, "magnetic_order": "none"}, "notes_on_the_results": {"notes": ["Within 1.5 eV of the Fermi level the density of states, per eV and atom and averaged over about 0.1 eV, is highest (2.90) at −1.45 eV. It stays above half of that from −1.98 to −0.98 eV, which reaches beyond those 1.5 eV. Within 1.5 eV of the Fermi level it is lowest (0.29) at +1.30 eV."]}, "run_times": {"this_property": ["Our DFT code, r²SCAN single point with density of states (16 atoms, 300 k-points, 1,805-point k-mesh for the density of states): 42 s on 16 vCPUs (Intel Xeon)."]}}